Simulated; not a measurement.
{"step": "RhCl(PF3)2* + AlH2* → Rh(PF3)2* + AlH2Cl*", "face": "Rh(111)", "about": "Part of a network of reactions for the thermal atomic layer deposition of Rh on itself. The slab was cut from the crystal at rev-vdW-DF2's lattice (a = 3.811 Å), and is 6.6 Å thick, with its lowest 50% of atoms held. In rev-vdW-DF2's tests of this slab with Cl, CO and an adatom, a finer k-mesh than the energies' moved an energy of adsorption by up to 0.01 eV (0.6%), a wider cell (where the site was the same) by 0.04 eV (2.1%), and more held layers by 0.06 eV (3.0%), where the percentages are of those energies' mean size. The clean slab has no moment in rev-vdW-DF2, but r²SCAN+rVV10 has a magnetic state that is 3 meV an atom lower, which isn't used.", "method": "Plane-wave PAW DFT in our DFT code. rev-vdW-DF2 made the structures and vibrations, from starts that learned potentials proposed, and r²SCAN+rVV10, optB88-vdW and RPBE are single points on those structures. optB88-vdW is close kin to rev-vdW-DF2, so their agreement shows little, and RPBE has no dispersion, so it binds large fragments too weakly. A star marks what is adsorbed. Each fragment is alone in its cell on a clean face, where a film that grows is crowded and rough. Energies are electronic, with no zero-point energy unless they say so. The slab is Rh100, with its lowest 50 atoms held, in a cell of 1.57 nm² by 25 Å, with a dipole correction. Its k-mesh is 2×2 shifted for structures and 3×3 for energies, which are extrapolated from a Gaussian smearing of 0.2 eV. Each energy had a search for lower electronic states. rev-vdW-DF2's also tested for a magnet, and the other methods have spin only where it found one. Wavenumbers are with the slab held still, so by the reduced mass the stretch of a bond to one of its atoms is too low, by up to about half where that atom is much the lighter. Reactants and products are each at their lowest found, and apart, from runs that aren't among those timed here. For a metal complex that any cycle doses, a whole silane, H2, O2, O3 and N2O, that is only among the forms in which it lands from the gas. Atoms count as bonded within 1.22 times the sum of their covalent radii plus 0.1 Å, and hollows of different stacking aren't told apart.", "search": "The learned potential PET-MAD began 18 scans and 40 guesses with the bonds half made, and refined the lowest, which it also tried at 24 other places. Another learned potential climbed from 32 copies of the lowest tops. DFT tried 2 of the lowest paths, and a lower one may exist. Moves between sites and conformers are taken to be faster than the step. One calculator jumped between all these structures, which is the likely cause of any warning on its trajectory's energy.", "known_errors": ["Against 15 barriers of small molecules on Ru, Rh, Ir and NiAl, derived from measurements (three are those of functionals that match molecular beams, one of them RPBE), the mean absolute error was 0.41 eV (46% of the mean size) in rev-vdW-DF2, 0.50 (55%) in r²SCAN+rVV10, 0.35 (39%) in optB88-vdW and 0.16 (18%) in RPBE. On average rev-vdW-DF2 put the 7 from the gas 0.56 eV (77%) too low, the 5 splittings on the surface 0.29 eV (31%) too low and the 3 recombinations 0.28 eV (22%) too high. In rev-vdW-DF2, 29 differences between them of over 0.2 eV (0.87 on average) were 58% off, and 86% had the right sign. So rev-vdW-DF2 missed our pass mark (0.2 eV and 25%, with differences under 50% off and 85% right in sign). RPBE met it. Trends between faces are barely tested. No measured case had a halogen, a precursor or a large ligand, or was on Mo or a silicide.", "In all 26 whole reactions that were checked against tabulated enthalpies (of metal halides, carbonyls and RuO₄), all four methods put the way from the gaseous precursor to the film too far uphill, by a mean 1.6 to 1.9 eV a molecule (47% to 57% of the mean size). Their spread doesn't show this error, and how it's shared among the steps is unknown.", "A random 162 steps were searched again on PET-MAD alone, about three times as hard and from another seed. In rev-vdW-DF2 its top was over 0.1 eV lower (about 14% of a typical barrier) in 24, and that much higher in 11. Only 10 of the lower ones were converged saddles that lead to the products, and those were at most 0.5 eV lower.", "As a test of the program alone, VASP made r²SCAN+rVV10 single points on the same structures for 1099 steps of smaller fragments without spin. Its barriers differed from our DFT code's by a mean 0.004 eV (0.6% of their mean size), and by at most 0.03."], "outcome": "The top is a saddle that was converged on DFT's forces, with a negative curvature along its mode. DFT relaxations from its two sides gave the structures before and after it. Those could stop at 0.05 eV/Å, so either may be a shelf and no true minimum.", "top_above_the_reactants_eV": {"rev-vdW-DF2": 0.19, "r²SCAN+rVV10": 0.35, "optB88-vdW": 0.2, "RPBE": 0.15, "range": "0.20 eV, 90% of their mean size (0.16 eV without RPBE)"}, "reaction_energy_eV": {"rev-vdW-DF2": -0.67, "r²SCAN+rVV10": -0.63, "optB88-vdW": -0.66, "RPBE": -1.22, "range": "0.59 eV, 74% of their mean size (0.04 eV without RPBE)", "signs": "agree"}, "rates": {"about": "By transition-state theory, at kT/h over the highest in free energy of the top and the two sides, with no tunnelling, diffusion or count of equivalent paths. Where two fragments meet, a constant is per site, and is to be multiplied by both coverages. The adsorbate's atoms vibrate harmonically on a rigid slab, with imaginary modes and those under 50 cm⁻¹ raised to that, which understates the entropy of what is loosely bound.", "°C": [200, 300, 400], "forward": {"rev-vdW-DF2_zero_point_change_to_the_top_eV": -0.01, "rev-vdW-DF2_prefactor_over_the_top_at_300_°C_per_s": "6.7e+12", "log10_rate_constant_per_s": {"rev-vdW-DF2": [11.0, 11.3, 11.5], "r²SCAN+rVV10": [9.2, 9.8, 10.3], "optB88-vdW": [10.9, 11.2, 11.5], "RPBE": [11.4, 11.7, 11.8], "range": [2.2, 1.9, 1.5], "range_without_RPBE": [1.8, 1.5, 1.2]}}, "backward": {"rev-vdW-DF2_zero_point_change_to_the_top_eV": -0.03, "rev-vdW-DF2_prefactor_over_the_top_at_300_°C_per_s": "7.7e+11", "log10_rate_constant_per_s": {"rev-vdW-DF2": [3.1, 4.6, 5.7], "r²SCAN+rVV10": [1.7, 3.5, 4.7], "optB88-vdW": [3.0, 4.6, 5.6], "RPBE": [-2.4, 0.1, 1.8], "range": [5.5, 4.5, 3.9], "range_without_RPBE": [1.4, 1.1, 1.0]}}}, "in_rev-vdW-DF2": {"apart": {"RhCl(PF3)2*": "Rh to 3 Rh; Cl to 1 Rh; P to 1 Rh", "AlH2*": "Al to 3 Rh; H to 1 Rh", "AlH2Cl*": "Al to 3 Rh; H to 1 Rh (×2)", "Rh(PF3)2*": "Rh to 3 Rh"}, "along_the_path": {"before": {"eV_against_the_top_on_the_structures_mesh": -0.04, "parting_Rh1–Cl2_Å": 2.53, "forming_Cl2–Al11_Å": 3.4, "bonded": "Rh to 3 Rh; Cl to 1 Rh; Al to 3 Rh; H to 1 Rh (×2)"}, "top": {"eV_against_the_top_on_the_structures_mesh": 0.0, "parting_Rh1–Cl2_Å": 2.67, "forming_Cl2–Al11_Å": 2.75, "bonded": "Rh to 3 Rh; Cl to 1 Rh; Al to 3 Rh; H to 1 Rh (×2)"}, "after": {"eV_against_the_top_on_the_structures_mesh": -0.95, "parting_Rh1–Cl2_Å": 5.33, "forming_Cl2–Al11_Å": 2.1, "bonded": "Rh to 3 Rh; Al to 3 Rh; H to 1 Rh (×2)"}}, "at_the_top": {"bonds_to_the_slab_Å": {"Rh1–Rh(s)": [2.57, 2.6, 2.72], "Cl2–Rh(s)": [2.43], "Al11–Rh(s)": [2.36, 2.41, 2.58], "H12–Rh(s)": [1.65], "H13–Rh(s)": [1.65]}, "own_bonds_Å": {"Rh1–Cl2": 2.67, "Rh1–P4": 2.19, "F3–P4": 1.58, "P4–F5": 1.58, "P4–F6": 1.59, "Rh1–P8": 2.18, "F7–P8": 1.58, "P8–F9": 1.58, "P8–F10": 1.58, "Cl2–Al11": 2.75, "Al11–H12": 1.91, "Al11–H13": 1.97}, "bader_charge_e": 0.58, "bader_charges_e": {"Rh1": -0.02, "Cl2": -0.52, "F3": -0.8, "P4": 2.41, "F5": -0.79, "F6": -0.81, "F7": -0.79, "P8": 2.41, "F9": -0.8, "F10": -0.81, "Al11": 1.71}, "work_function_eV": {"clean": 5.42, "with_it": 5.36}, "d_band_centre_of_the_bonded_atoms_when_clean_eV": -1.77, "largest_move_of_a_slab_atom_Å": 0.17, "wavenumbers_cm-1": "68i 27 28 29 35 40 65 70 80 99 129 134 173 176 192 194 214 217 260 278 303 336 343 348 349 358 404 479 493 566 659 780 795 799 804 814 841 1597 1646", "structure_Å": "Rh1 0.00 0.00 2.11; Cl2 -2.19 1.46 2.52; F3 -1.86 -2.33 3.46; P4 -0.39 -1.76 3.35; F5 -0.08 -1.70 4.90; F6 0.36 -3.12 3.06; F7 1.51 0.82 4.89; P8 1.40 1.13 3.35; F9 1.23 2.70 3.47; F10 2.96 1.11 3.05; Al11 -2.40 4.13 1.88; H12 -4.25 3.72 1.70; H13 -2.54 6.09 1.82; Rh(s) -1.18 -0.99 0.01; Rh(s) 1.53 -0.96 0.08; Rh(s) 0.23 1.41 -0.03; Rh(s) -2.49 1.37 0.11; Rh(s) -3.94 3.68 0.08; Rh(s) -1.06 3.70 -0.02; Rh(s) -2.49 6.06 0.17"}}, "notes": ["Whatever has over nine atoms other than H is in a wider cell than the rest. Each energy is taken against its own cell's clean slab."], "doubts": ["Some of these results are doubtful; see the notes after them."], "notes_on_the_results": {"doubts": ["AlH2* is 0.18 eV higher in rev-vdW-DF2 in the lowest pose found with no bond past the usual limit.", "AlH2Cl* is 0.78 eV higher in rev-vdW-DF2 in the lowest pose found with no bond past the usual limit."]}, "run_times": ["a search for a fragment's poses with the learned potential PET-MAD (110 atoms): 782 s on 16 vCPUs (AMD EPYC).", "a search for a step's saddles with the learned potential PET-MAD (113 atoms): 1,705 s on 16 vCPUs (AMD EPYC).", "rev-vdW-DF2 search for a saddle and its ends in our DFT code, with the learned potential PET-MAD choosing the steps (113 atoms): 1,813 s on 16 vCPUs (Intel Xeon).", "rev-vdW-DF2 relaxation of a slab in our DFT code (100 atoms): 59 s on 16 vCPUs (AMD EPYC).", "rev-vdW-DF2 single point on a slab in our DFT code, with a search for lower electronic states, 3 runs (100 to 113 atoms): 37 to 1,097 s each on 16 vCPUs (AMD EPYC, Intel Xeon).", "r²SCAN+rVV10 single point on a slab in our DFT code, with a search for lower electronic states, 2 runs (100 to 113 atoms): 352 to 459 s each on 16 vCPUs (AMD EPYC).", "optB88-vdW single point on a slab in our DFT code, with a search for lower electronic states, 2 runs (100 to 113 atoms): 75 to 217 s each on 16 vCPUs (AMD EPYC, Intel Xeon).", "RPBE single point on a slab in our DFT code, with a search for lower electronic states, 2 runs (100 to 113 atoms): 57 to 86 s each on 16 vCPUs (AMD EPYC).", "searches for saddles and their ends with a learned potential, and not DFT (113 atoms): 25 s on one shared H100.", "rev-vdW-DF2 force constants of an adsorbate by finite differences in our DFT code, 3 runs (113 atoms): 1,128 to 2,558 s each on 16 vCPUs (AMD EPYC, Intel Xeon)."]}